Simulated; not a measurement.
{"conductor": "TiB2 (AlB2 type)", "boundary": "(20-23)[1-210] symmetric tilt boundary", "disorientation_deg": 79, "series": ["The resistance of grain boundaries in TiB2 (AlB2 type): symmetric tilt about [1-210]", "The resistance of grain boundaries in TiB2 (AlB2 type): twins by 180° about the boundary's normal", "The resistance of the (20-23)[1-210] symmetric tilt boundary in AlB2 type conductors"], "method": "Landauer transmission at zero bias between two semi-infinite perfect crystals, from plane-wave PAW DFT in our DFT code, in r²SCAN, PBEsol and LAK (the meta-GGA of Lebeda, Aschebrock and Kümmel), all on one structure. The junction's potential comes from a slab of 249 atoms, with about 25 Å or more of each crystal, k-points that span 57 Å or more, Fermi–Dirac occupations at 300 K and no search for lower electronic states. Each crystal's potential comes from a bulk run of its own. The plane waves fade out smoothly around 360 eV in r²SCAN, 330 eV in PBEsol and 570 eV in LAK. The conductance per area, G, is averaged over the electrons' energies at 300 K, with the atoms at rest, and is summed over 2,049 inequivalent k-points in r²SCAN, which the program refined. With G₁ and G₂ the perfect crystals' ballistic conductances, the specific resistance is 1/G − (1/G₁ + 1/G₂)/2, a formula that takes the arriving electrons' directions to be randomised. 1 fΩ m² is 10⁻¹⁵ Ω m². In r²SCAN, PBEsol and LAK we left out the program's second self-consistent run, at 300 K and on refined k-points.", "structure_found_by": "The clean boundary is flat, ordered and at 0 K. 439 trials on interatomic potentials, ranked by the learned potential PET-MAD, proposed its forms, at the crystal's own composition. r²SCAN relaxed the best in a periodic bicrystal, whose boundaries are about 13 Å apart, and this is the lowest that ended soundly, or the simplest that ties with it. It was then set between two perfect crystals at r²SCAN's lattice, which were held at the offset of that bicrystal's grains, and r²SCAN relaxed the 19 Å between them again, in a slab with about 7 Å or more of each.", "tests": "On 15 ordered grain boundaries in 11 conductors, 25 Å of each crystal in the slab changed the resistance by at most 0.5%. Relaxing a region about 10 Å thicker around each of those boundaries changed its resistance by at most 2%. As a second code, SIESTA with TBtrans repeated 200 of our smaller ordered boundaries in PBEsol, on the same structures and by the same formula. Of those, 95 had a guest, and 183 were drawn at random. It gave no result on 2 more. Our DFT code's whole resistance differed from SIESTA's by a median 1.3%, and by at most 20%.", "lab_check": "We found no usable measurement of the resistance of a boundary or fault in such a compound. On elemental metals' clean boundaries this method missed its lab check, as in earlier studies, since real polycrystals resisted up to several times as much.", "results": {"r²SCAN": {"specific_resistance_fOhm_m2": 4.97, "conductance_per_fOhm_m2": 0.1236, "perfect_crystal's_ballistic_conductance_per_fOhm_m2": 0.321, "percent_of_channels_reflected": 61.5, "program's_estimate_of_the_k_sum's_error_in_the_conductance_percent": 0.7}, "PBEsol": {"specific_resistance_fOhm_m2": 4.85, "conductance_per_fOhm_m2": 0.1248, "perfect_crystal's_ballistic_conductance_per_fOhm_m2": 0.316, "percent_of_channels_reflected": 60.5, "program's_estimate_of_the_k_sum's_error_in_the_conductance_percent": 0.8}, "LAK": {"specific_resistance_fOhm_m2": 4.81, "conductance_per_fOhm_m2": 0.1277, "perfect_crystal's_ballistic_conductance_per_fOhm_m2": 0.331, "percent_of_channels_reflected": 61.5, "program's_estimate_of_the_k_sum's_error_in_the_conductance_percent": 0.7}}, "range_across_methods_as_percent_of_their_mean": 3.3, "resistivity_that_one_such_boundary_across_a_line_every_10_nm_would_add_uOhm_cm": {"r²SCAN": 49.7, "PBEsol": 48.5, "LAK": 48.1}, "copper_calculated_likewise": {"boundary": "Σ5 (210)[001] symmetric tilt boundary", "specific_resistance_fOhm_m2": {"r²SCAN": 0.142, "PBEsol": 0.14, "LAK": 0.146}, "this_boundary's_over_that": {"r²SCAN": 35, "PBEsol": 35, "LAK": 33}}, "the_boundary": {"about": "In r²SCAN, for the clean boundary in the periodic bicrystal. A bond joins unlike atoms within 2.97 Å. An atom is disturbed if its neighbours lie, as a root mean square, over a tenth of the shortest bond from their places in either grain.", "lattice_constants_A": [3.025, 3.025, 3.222], "energy_J_m2": 3.444, "excess_volume_A3_per_A2": 0.29, "repeat's_area_A2": 30.7, "the_boundary's_plane_is": "a mirror", "disturbed_atoms_per_nm2": 42.3, "net_bonds_missing_per_nm2": 26.0, "shortest_distances_A": {"bicrystal": {"B–B": 1.71, "B–Ti": 2.21, "Ti–Ti": 2.43}, "bulk": {"B–B": 1.75, "B–Ti": 2.38, "Ti–Ti": 3.02}}}, "its_electrons": {"method": "r²SCAN", "percent_reflected_at_0.15_eV_below_the_Fermi_level_at_it_and_0.15_eV_above": [57, 61, 62], "least_and_most_Bader_charge_e": {"between_the_crystals": {"B": [-1.13, -0.37], "Ti": [1.34, 1.55]}, "in_the_lower_crystal": {"Ti": 1.54, "B": -0.77}}}, "structure": {"repeat_in_the_plane_A": [[3.0248, 0.0, 0.0], [-1.5124, 10.163, 0.0]], "lower_crystal": {"fills_the_heights_below_A": 3.054, "vectors_A": [[-3.0248, 0.0, 0.0], [1.5124, -10.163, 0.0], [1.5124, -4.0687, 0.8305]], "atoms_A": [["Ti", 3.025, 5.09, 4.299], ["B", 1.512, 4.744, 6.099], ["B", 3.025, 5.419, 6.652]]}, "atoms_between_A": [["B", 0.0, 1.368, 3.333], ["Ti", 1.512, 9.156, 3.465], ["B", 1.512, 6.784, 3.608], ["B", 0.0, 7.459, 4.159], ["Ti", 0.0, 5.09, 4.304], ["B", 0.0, 2.72, 4.442], ["B", 1.512, 3.394, 5.001], ["Ti", 1.512, 1.026, 5.13], ["B", 0.0, 8.813, 5.257], ["B", 1.512, 9.491, 5.811], ["Ti", 1.512, 7.11, 5.959], ["B", 1.512, 4.741, 6.11], ["B", 0.0, 5.41, 6.67], ["Ti", 0.0, 3.05, 6.809], ["B", 0.0, 0.682, 6.919], ["B", 1.512, 1.36, 7.483], ["Ti", 0.0, 9.14, 7.589], ["B", 0.0, 6.76, 7.76], ["B", 1.512, 7.433, 8.303], ["Ti", 1.512, 5.075, 8.496], ["B", 1.512, 2.707, 8.613], ["B", 0.0, 3.362, 9.208], ["Ti", 0.0, 1.017, 9.263], ["B", 1.512, 8.809, 9.347], ["B", 0.0, 9.494, 9.9], ["Ti", 0.0, 7.092, 10.136], ["B", 0.0, 4.71, 10.315], ["B", 1.512, 5.369, 10.878], ["Ti", 1.512, 3.01, 11.02], ["B", 1.512, 0.667, 11.057], ["Ti", 1.512, 9.14, 11.533], ["B", 0.0, 1.272, 11.744], ["B", 1.512, 6.783, 11.894], ["B", 0.0, 2.672, 12.751], ["B", 0.0, 7.512, 12.751], ["Ti", 0.0, 5.087, 12.751], ["B", 1.512, 6.783, 13.608], ["B", 0.0, 1.272, 13.758], ["Ti", 1.512, 9.14, 13.969], ["B", 1.512, 0.667, 14.445], ["Ti", 1.512, 3.01, 14.482], ["B", 1.512, 5.369, 14.625], ["B", 0.0, 4.71, 15.187], ["Ti", 0.0, 7.092, 15.366], ["B", 0.0, 9.494, 15.602], ["B", 1.512, 8.809, 16.155], ["Ti", 0.0, 1.017, 16.239], ["B", 0.0, 3.362, 16.295], ["B", 1.512, 2.707, 16.89], ["Ti", 1.512, 5.075, 17.007], ["B", 1.512, 7.433, 17.199], ["B", 0.0, 6.76, 17.742], ["Ti", 0.0, 9.14, 17.913], ["B", 1.512, 1.36, 18.019], ["B", 0.0, 0.682, 18.583], ["Ti", 0.0, 3.05, 18.694], ["B", 0.0, 5.41, 18.832], ["B", 1.512, 4.741, 19.393], ["Ti", 1.512, 7.11, 19.543], ["B", 1.512, 9.491, 19.692], ["B", 0.0, 8.813, 20.246], ["Ti", 1.512, 1.026, 20.372], ["B", 1.512, 3.394, 20.501], ["B", 0.0, 2.72, 21.061], ["Ti", 0.0, 5.09, 21.198], ["B", 0.0, 7.459, 21.344], ["B", 1.512, 6.784, 21.895], ["Ti", 1.512, 9.156, 22.037], ["B", 0.0, 1.368, 22.17]], "upper_crystal": {"fills_the_heights_above_A": 22.449, "vectors_A": [[3.0248, 0.0, 0.0], [-1.5124, 10.163, 0.0], [-1.5124, 4.0687, 0.8305]], "atoms_A": [["Ti", -1.512, 5.073, 17.051], ["B", 0.0, 5.419, 18.85], ["B", -1.512, 4.744, 19.404]]}}, "run_times": ["r²SCAN relaxation between two leads, in our DFT code (117 atoms): 129 s on 32 vCPUs (Intel Xeon).", "r²SCAN transmission in our DFT code (249 atoms): 5,168 s on 32 vCPUs (AMD EPYC).", "PBEsol transmission in our DFT code (249 atoms): 4,065 s on 32 vCPUs (Intel Xeon).", "LAK transmission in our DFT code (249 atoms): 4,318 s on 32 vCPUs (Intel Xeon)."]}